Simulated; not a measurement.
{"formula": "CdS", "space_group": "P6_3mc", "property": "the gap in a hybrid that is tuned to an exact condition in this crystal", "method": {"name": "an optimally tuned hybrid, starting from the crystal as relaxed in r²SCAN+rVV10", "program": "Our DFT code; Quantum ESPRESSO 7.5 and the patched development version 8.0dev_s227 for the tuning; Wannier90 4.0.3", "run_in": "an optimally tuned hybrid with spin–orbit coupling", "in_general": "It is a PBE-based variant of Wing et al.'s hybrid (arXiv:2012.03278). Exact exchange has a share 1/ε∞ at long range. At short range it is tuned until removing an electron from a valence Wannier function costs its level's depth. Elements beyond Ni bring spin–orbit coupling. On 16 simple solids' measured cells, ours missed measured gaps by 0.13 eV on average, 0.4 at worst, allowing for omitted zero-point motion. Quantum ESPRESSO gives the energies, Wannier90 the function, pydefect the images' term and our DFT code the bands. Our own scripts find the share and the function's level and spread, and take spin–orbit coupling and off-mesh edges from a simpler hybrid.", "caveats": ["With r²SCAN's permittivity in place of a hybrid's, this version's gaps lay 0.1 eV under the published method's on average in 16 solids, and 0.3 eV under at most."]}, "notes": ["The crystal as relaxed in r²SCAN+rVV10 was calculated, with no atom moved, in a hybrid based on PBE whose share of exact exchange changes smoothly with the distance between electrons, from one value to another, and is half-way at 1.3 Å. That distance, set by a range parameter of 0.2 per bohr, is held fixed. Quantum ESPRESSO and Wannier90 tuned the share, and our DFT code gave the bands.", "The share at short range was tuned on a Wannier function of the topmost isolated valence bands (3 per formula unit), the one whose mean level was highest in a first trial. Its centre is at S, and its spread is 2.74 Å²."], "values": {"band_gap_by_the_optimally_tuned_hybrid_in_eV": 2.73, "excess_of_the_least_direct_gap_over_the_band_gap_by_the_optimally_tuned_hybrid_in_eV": 0, "tuned_share_of_exact_exchange_at_short_range_in_%": 29.3, "spread_of_the_Wannier_function_that_it's_tuned_on_in_Å²": 2.74}, "structure": {"cell": {"a": 4.146, "c": 6.731}, "sites": [["Cd", "2b", "1/3", "2/3", 0], ["S", "2b", "1/3", "2/3", 0.3773]], "relaxed_in": "r²SCAN+rVV10", "starting_structure": "a measured one from the Crystallography Open Database"}, "notes_on_the_results": {"notes": ["At long range the share is 18.6%, the inverse of the electronic permittivity, which by perturbation theory in r²SCAN is 5.39, the mean of the principal values 5.37, 5.37 and 5.43.", "In exact theory, taking an electron out of the highest filled level costs just that level's depth. A solid's bands are too spread out to show whether a hybrid obeys this, so it is asked of the function. In a cell of 32 atoms, with 0.41 eV added for the hole's periodic images, taking the electron out cost 0.04 eV more than the depth at a share of 27%, and 0.03 eV less than the depth at a share of 31%. A straight line through those gives the tuned share, 29.3%. An error of a tenth in the images' term would move that by 2.3 points.", "Band gap in the tuned hybrid, with spin–orbit coupling: 2.73 eV, direct, at Γ. Without the coupling the band gap is 2.75 eV."]}, "run_times": {"this_calculation": ["Our DFT code, r²SCAN DFPT permittivity and Born charges with their ground state (4 atoms, 196 k-points, 600-point k-mesh for the field's response in a reduced basis): 86 s on 4 vCPUs (Intel Xeon).", "pydefect, image-charge correction: 2 s on 4 vCPUs (AMD EPYC).", "Our DFT code, PBE0 single point (4 atoms, 144 k-points): 41 s on 16 vCPUs (Intel Xeon).", "Our DFT code, range-separated hybrid single point (4 atoms, 144 k-points): 8 s on 16 vCPUs (Intel Xeon).", "Our DFT code, r²SCAN+SOC single point with band energies (4 atoms, 75 k-points, with a search for the band edges over many further k-points): 17 s on 4 vCPUs (AMD EPYC 9R45).", "Our DFT code, PBE0+SOC single point (4 atoms, 144 k-points): 85 s on 16 vCPUs (Intel Xeon)."]}}